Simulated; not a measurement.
{"formula": "KUVCl6", "space_group": "P-31c", "property": "magnetic ground state among collinear orders", "method": {"name": "r²SCAN+U+rVV10 (U = 1 eV on V)", "program": "dft", "known_error": "On oxides and halides with a U in our tests, it told rightly whether a magnet has a net moment or is an antiferromagnet in 158 of 184, missed measured ordered moments by 0.3 μB on average, and gave an order to 10 of 11 that really have none."}, "notes": ["The moments are spins alone, and a site's is that within a sphere whose radius is about 0.4 of its atom's shortest bond.", "The values with spin–orbit coupling rest on a further run, with no atom moved and the spins started along c. All the others leave it out. A small change in an actinide's spin doesn't show that the coupling matters little.", "A partly filled 5f shell has several states in r²SCAN, and a calculation can end in one that is up to 0.1 eV per atom above the lowest, with another gap and another ranking of the magnetic orders. In our tests against measurement, r²SCAN bound uranium's fluorides and chlorides too strongly, by 0.06 to 0.24 eV per atom, and most at its highest valences.", "The moments on uranium are the spins alone, without the orbital moment, which opposes the spin and is usually as large or larger. The real moments on uranium, and their order, may be quite different, or they may vanish.", "r²SCAN puts the filled 5f levels of uranium too high and the empty ones too low, so the real gap may be much wider than r²SCAN's, as it was by 1.5 to 2 eV in our tests of three dioxides.", "With spin–orbit coupling a gap in r²SCAN+U+rVV10 is usually too narrow, so it needn't be nearer the real one than the gap without."], "caution": "Some of these results are doubtful; see the notes after them.", "structure": {"cell": {"a": 6.828, "c": 13.088}, "sites": [["K", "2b", 0, 0, 0], ["U", "2c", "1/3", "2/3", 0.25], ["V", "2d", "2/3", "1/3", 0.25], ["Cl", "12i", 0.0286, 0.3787, 0.6371]], "relaxed_in": "r²SCAN+U+rVV10 (U = 1 eV on V)", "starting_structure": "a calculated one from the Alexandria database"}, "values": {"magnetic_order": "ferromagnetic", "kind_of_order_is_decided_in_this_method": false, "net_moment_μB_per_formula_unit": 6.0, "magnetisation_T": 0.26, "site_moments_μB": {"U": 2.71, "V": 2.51}, "with_spin_orbit": {"sizes_of_spin_moments_μB": {"U": 2.6, "V": 2.51}, "net_spin_moment_μB_per_formula_unit": 5.9}, "without_it_on_the_same_k_points": {"sizes_of_spin_moments_μB": {"U": 2.71, "V": 2.51}, "net_spin_moment_μB_per_formula_unit": 6.0}, "list_of_orders": [{"order": "parallel spins", "energy_meV_per_magnetic_atom": 0}, {"order": "spins opposed in none of the U–V pairs at 3.94 Å and half at 6.54 Å", "energy_meV_per_magnetic_atom": 0.0}, {"order": "spins opposed in none of the U–V pairs at 3.94 Å and all at 6.54 Å", "energy_meV_per_magnetic_atom": 0.1}, {"order": "spins opposed in half of the U–V pairs at 3.94 Å and half at 6.54 Å", "energy_meV_per_magnetic_atom": 0.2}, {"order": "spins opposed in all of the U–V pairs at 3.94 Å and none at 6.54 Å", "energy_meV_per_magnetic_atom": 0.4}, {"order": "U opposed to V (spins opposed in all of the U–V pairs at 3.94 Å and all at 6.54 Å)", "energy_meV_per_magnetic_atom": 0.5}]}, "ground_state": {"method": "r²SCAN+U+rVV10", "program": "dft", "energy_above_hull_meV_per_atom": 70}, "notes_on_the_results": {"notes": ["By their coarse meshes of k-points, the list's energies can be several meV off.", "The lowest orders that were compared lie within 1 meV per magnetic atom of each other, so in this method the crystal would order only below about 10 K, if at all, unless other pairs of spins couple more strongly.", "The magnetic order is undecided, since the lowest states are too close to rank with confidence. One of them has opposed spins and no net moment, and the values are for another.", "This is the lowest state found from 14 collinear starts. The list's distances and energies, per U or V atom, are from rougher runs with fewer k-points, on the structure relaxed from parallel spins. The list leaves out further states, from +0.3 up."]}}